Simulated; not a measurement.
{"material": "amorphous B₀.₆Ta₀.₄O₁.₉ on 4H-SiC", "family": "amorphous insulators on GaN and silicon carbide", "design": {"channel": "4H-SiC", "host": "B", "guest": "Ta", "share": 0.4, "nitrogen": 0}, "what": "one periodic stack of amorphous B₀.₆Ta₀.₄O₁.₉ and 4H-SiC(0001), with two interfaces", "formula": "Ta15B23C120H24O84Si120", "method": "Quenched from the melt with the learned potential PET-MAD, and partly relaxed in r²SCAN with the channel's inner planes held. The barriers use this stack's line-up, HSE06 edges for the channel, and dielectric-dependent PBE0 edges for the vibrating glass. The channel is two mirrored halves, whose backs are capped with hydrogen and face each other across a gap.", "check_against_measurements": {"summary": "Barriers for holes were compared with 18 photoemission values from three groups, mostly of simple oxides on GaN. A change of insulator within one group's values was 0.63 eV off, against 1.03 eV for predicting no change, but among the metal oxides alone it was hardly better than predicting no change. Barriers for electrons failed the same check (1.6 eV off, no better than no change), and oxynitrides, the interface's own dipole and the other properties are unchecked.", "properties": {"barrier for holes": {"bar": "missed, with an error in a change of 0.63 eV, where 0.5 was allowed and predicting no change gives 1.03", "least_change_taken_as_resolved": "0.65 eV"}}, "failed": {"barrier for electrons": "an error in a change of 1.63 eV, against a bar of 0.50 and 1.60 for predicting no change"}}, "caveats": ["The hybrid's gaps of these glasses can miss those of real films by about 2 eV either way. Silica's is 9.9 eV against a measured 8.9 (Afanas'ev and Stesmans, 2000), and MgO's barriers on GaN are 2.3 eV for holes and 0.1 for electrons, against a measured 1.2 and 2.8 (Supardan and colleagues, 2019)."], "caution": "Some of these results are doubtful; see the notes after them.", "quench_ps": 13.8, "barriers_ev": {"electrons": 0.73, "holes": 2.906}, "r2scan_gap_at_one_k_point_ev": 2.898, "largest_force_left_ev_angstrom": 0.075, "structure_from_learned_potential": {"lattice_angstrom": [[9.228, 5.328, 0.0], [-9.228, 5.328, 0.0], [0.0, 0.0, 46.141]], "sites_fractional": [["Si", 0.0005, 0.4986, 0.5932], ["Si", 0.1635, 0.832, 0.5928], ["Si", 0.0013, 0.9992, 0.5938], ["Si", 0.1638, 0.3395, 0.5941], ["Si", 0.3368, 0.6745, 0.5934], ["Si", 0.3328, 0.1717, 0.5936], ["Si", 0.5015, 0.5047, 0.5932], ["Si", 0.6717, 0.8416, 0.5942], ["Si", 0.495, 0.9965, 0.5938], ["Si", 0.6622, 0.3368, 0.5956], ["Si", 0.8376, 0.6702, 0.5949], ["Si", 0.8315, 0.1633, 0.5937], ["C", 0.1668, 0.6669, 0.5796], ["C", 0.3315, 0.0027, 0.5805], ["C", 0.1657, 0.1709, 0.5814], ["C", 0.3333, 0.5045, 0.5807], ["C", 0.5036, 0.8364, 0.5794], ["C", 0.4991, 0.3361, 0.5796], ["C", 0.6699, 0.6719, 0.5814], ["C", 0.8368, 0.0018, 0.5795], ["C", 0.664, 0.1678, 0.5822], ["C", 0.8325, 0.5003, 0.5816], ["C", 0.9997, 0.8344, 0.5791], ["C", 0.996, 0.331, 0.5796], ["Si", 0.1666, 0.6666, 0.5392], ["Si", 0.333, 0.0007, 0.5395], ["Si", 0.1663, 0.1674, 0.5397], ["Si", 0.3332, 0.5009, 0.5396], ["Si", 0.5008, 0.8338, 0.5391], ["Si", 0.4999, 0.3336, 0.5392], ["Si", 0.6676, 0.668, 0.5399], ["Si", 0.834, 0.0001, 0.5391], ["Si", 0.666, 0.1671, 0.5401], ["Si", 0.8329, 0.5, 0.54], ["Si", 0.9995, 0.8333, 0.539], ["Si", 0.9991, 0.3324, 0.5391], ["C", 0.1667, 0.5, 0.5258], ["C", 0.3333, 0.8333, 0.5258], ["C", 0.1667, 1.0, 0.5258], ["C", 0.3333, 0.3333, 0.5258], ["C", 0.5, 0.6667, 0.5258], ["C", 0.5, 0.1667, 0.5258], ["C", 0.6667, 0.5, 0.5258], ["C", 0.8333, 0.8333, 0.5258], ["C", 0.6667, 1.0, 0.5258], ["C", 0.8333, 0.3333, 0.5258], ["C", 0.0, 0.6667, 0.5258], ["C", 0.0, 0.1667, 0.5258], ["Si", 0.1667, 0.5, 0.4848], ["Si", 0.3333, 0.8333, 0.4848], ["Si", 0.1667, 1.0, 0.4848], ["Si", 0.3333, 0.3333, 0.4848], ["Si", 0.5, 0.6667, 0.4848], ["Si", 0.5, 0.1667, 0.4848], ["Si", 0.6667, 0.5, 0.4848], ["Si", 0.8333, 0.8333, 0.4848], ["Si", 0.6667, 1.0, 0.4848], ["Si", 0.8333, 0.3333, 0.4848], ["Si", 0.0, 0.6667, 0.4848], ["Si", 0.0, 0.1667, 0.4848], ["C", 0.1667, 0.6667, 0.4711], ["C", 0.3333, 0.0, 0.4711], ["C", 0.1667, 0.1667, 0.4711], ["C", 0.3333, 0.5, 0.4711], ["C", 0.5, 0.8333, 0.4711], ["C", 0.5, 0.3333, 0.4711], ["C", 0.6667, 0.6667, 0.4711], ["C", 0.8333, 0.0, 0.4711], ["C", 0.6667, 0.1667, 0.4711], ["C", 0.8333, 0.5, 0.4711], ["C", 0.0, 0.8333, 0.4711], ["C", 0.0, 0.3333, 0.4711], ["Si", 0.1667, 0.6667, 0.4302], ["Si", 0.3333, 0.0, 0.4302], ["Si", 0.1667, 0.1667, 0.4302], ["Si", 0.3333, 0.5, 0.4302], ["Si", 0.5, 0.8333, 0.4302], ["Si", 0.5, 0.3333, 0.4302], ["Si", 0.6667, 0.6667, 0.4302], ["Si", 0.8333, 0.0, 0.4302], ["Si", 0.6667, 0.1667, 0.4302], ["Si", 0.8333, 0.5, 0.4302], ["Si", 0.0, 0.8333, 0.4302], ["Si", 0.0, 0.3333, 0.4302], ["C", 1.0, 0.5, 0.4167], ["C", 0.1667, 0.8333, 0.4167], ["C", 0.0, 0.0, 0.4167], ["C", 0.1667, 0.3333, 0.4167], ["C", 0.3333, 0.6667, 0.4167], ["C", 0.3333, 0.1667, 0.4167], ["C", 0.5, 0.5, 0.4167], ["C", 0.6667, 0.8333, 0.4167], ["C", 0.5, 1.0, 0.4167], ["C", 0.6667, 0.3333, 0.4167], ["C", 0.8333, 0.6667, 0.4167], ["C", 0.8333, 0.1667, 0.4167], ["Si", 1.0, 0.5, 0.3756], ["Si", 0.1667, 0.8333, 0.3756], ["Si", 0.0, 0.0, 0.3756], ["Si", 0.1667, 0.3333, 0.3756], ["Si", 0.3333, 0.6667, 0.3756], ["Si", 0.3333, 0.1667, 0.3756], ["Si", 0.5, 0.5, 0.3756], ["Si", 0.6667, 0.8333, 0.3756], ["Si", 0.5, 1.0, 0.3756], ["Si", 0.6667, 0.3333, 0.3756], ["Si", 0.8333, 0.6667, 0.3756], ["Si", 0.8333, 0.1667, 0.3756], ["C", 0.1667, 0.6667, 0.362], ["C", 0.3333, 0.0, 0.362], ["C", 0.1667, 0.1667, 0.362], ["C", 0.3333, 0.5, 0.362], ["C", 0.5, 0.8333, 0.362], ["C", 0.5, 0.3333, 0.362], ["C", 0.6667, 0.6667, 0.362], ["C", 0.8333, 0.0, 0.362], ["C", 0.6667, 0.1667, 0.362], ["C", 0.8333, 0.5, 0.362], ["C", 0.0, 0.8333, 0.362], ["C", 0.0, 0.3333, 0.362], ["H", 0.1667, 0.6667, 0.3388], ["H", 0.3333, 0.0, 0.3388], ["H", 0.1667, 0.1667, 0.3388], ["H", 0.3333, 0.5, 0.3388], ["H", 0.5, 0.8333, 0.3388], ["H", 0.5, 0.3333, 0.3388], ["H", 0.6667, 0.6667, 0.3388], ["H", 0.8333, 0.0, 0.3388], ["H", 0.6667, 0.1667, 0.3388], ["H", 0.8333, 0.5, 0.3388], ["H", 0.0, 0.8333, 0.3388], ["H", 0.0, 0.3333, 0.3388], ["Si", 0.0022, 0.5043, 0.0015], ["Si", 0.163, 0.8318, 0.0011], ["Si", 0.9968, 0.9987, 0.0002], ["Si", 0.1656, 0.335, 0.0], ["Si", 0.3328, 0.6655, 0.0025], ["Si", 0.3333, 0.169, 0.9989], ["Si", 0.506, 0.505, 0.9987], ["Si", 0.6606, 0.8329, 0.0002], ["Si", 0.4961, 0.9946, 0.9996], ["Si", 0.6719, 0.3344, 0.9985], ["Si", 0.8326, 0.6682, 0.9997], ["Si", 0.8337, 0.1698, 0.9999], ["C", 0.167, 0.6682, 0.0151], ["C", 0.3317, 0.0014, 0.0126], ["C", 0.1659, 0.1671, 0.013], ["C", 0.3352, 0.4982, 0.0135], ["C", 0.4985, 0.8332, 0.0152], ["C", 0.5025, 0.3347, 0.0117], ["C", 0.668, 0.6699, 0.0139], ["C", 0.8307, 0.0006, 0.013], ["C", 0.6638, 0.1647, 0.0129], ["C", 0.8333, 0.5021, 0.0137], ["C", 0.9978, 0.8335, 0.0141], ["C", 0.0004, 0.3357, 0.0141], ["Si", 0.1665, 0.6669, 0.0553], ["Si", 0.3333, 0.0006, 0.0541], ["Si", 0.1668, 0.1668, 0.0542], ["Si", 0.334, 0.4993, 0.0545], ["Si", 0.5003, 0.8337, 0.0552], ["Si", 0.5007, 0.3337, 0.0536], ["Si", 0.6669, 0.6672, 0.0545], ["Si", 0.8326, 1.0, 0.0542], ["Si", 0.666, 0.1663, 0.054], ["Si", 0.8329, 0.5003, 0.0545], ["Si", 0.9992, 0.8331, 0.0547], ["Si", 0.0001, 0.3337, 0.0547], ["C", 0.1667, 0.5, 0.0681], ["C", 0.3333, 0.8333, 0.0681], ["C", 0.1667, 1.0, 0.0681], ["C", 0.3333, 0.3333, 0.0681], ["C", 0.5, 0.6667, 0.0681], ["C", 0.5, 0.1667, 0.0681], ["C", 0.6667, 0.5, 0.0681], ["C", 0.8333, 0.8333, 0.0681], ["C", 0.6667, 1.0, 0.0681], ["C", 0.8333, 0.3333, 0.0681], ["C", 0.0, 0.6667, 0.0681], ["C", 0.0, 0.1667, 0.0681], ["Si", 0.1667, 0.5, 0.1091], ["Si", 0.3333, 0.8333, 0.1091], ["Si", 0.1667, 1.0, 0.1091], ["Si", 0.3333, 0.3333, 0.1091], ["Si", 0.5, 0.6667, 0.1091], ["Si", 0.5, 0.1667, 0.1091], ["Si", 0.6667, 0.5, 0.1091], ["Si", 0.8333, 0.8333, 0.1091], ["Si", 0.6667, 1.0, 0.1091], ["Si", 0.8333, 0.3333, 0.1091], ["Si", 0.0, 0.6667, 0.1091], ["Si", 0.0, 0.1667, 0.1091], ["C", 0.1667, 0.6667, 0.1228], ["C", 0.3333, 0.0, 0.1228], ["C", 0.1667, 0.1667, 0.1228], ["C", 0.3333, 0.5, 0.1228], ["C", 0.5, 0.8333, 0.1228], ["C", 0.5, 0.3333, 0.1228], ["C", 0.6667, 0.6667, 0.1228], ["C", 0.8333, 0.0, 0.1228], ["C", 0.6667, 0.1667, 0.1228], ["C", 0.8333, 0.5, 0.1228], ["C", 0.0, 0.8333, 0.1228], ["C", 0.0, 0.3333, 0.1228], ["Si", 0.1667, 0.6667, 0.1637], ["Si", 0.3333, 0.0, 0.1637], ["Si", 0.1667, 0.1667, 0.1637], ["Si", 0.3333, 0.5, 0.1637], ["Si", 0.5, 0.8333, 0.1637], ["Si", 0.5, 0.3333, 0.1637], ["Si", 0.6667, 0.6667, 0.1637], ["Si", 0.8333, 0.0, 0.1637], ["Si", 0.6667, 0.1667, 0.1637], ["Si", 0.8333, 0.5, 0.1637], ["Si", 0.0, 0.8333, 0.1637], ["Si", 0.0, 0.3333, 0.1637], ["C", 1.0, 0.5, 0.1772], ["C", 0.1667, 0.8333, 0.1772], ["C", 0.0, 0.0, 0.1772], ["C", 0.1667, 0.3333, 0.1772], ["C", 0.3333, 0.6667, 0.1772], ["C", 0.3333, 0.1667, 0.1772], ["C", 0.5, 0.5, 0.1772], ["C", 0.6667, 0.8333, 0.1772], ["C", 0.5, 1.0, 0.1772], ["C", 0.6667, 0.3333, 0.1772], ["C", 0.8333, 0.6667, 0.1772], ["C", 0.8333, 0.1667, 0.1772], ["Si", 1.0, 0.5, 0.2183], ["Si", 0.1667, 0.8333, 0.2183], ["Si", 0.0, 0.0, 0.2183], ["Si", 0.1667, 0.3333, 0.2183], ["Si", 0.3333, 0.6667, 0.2183], ["Si", 0.3333, 0.1667, 0.2183], ["Si", 0.5, 0.5, 0.2183], ["Si", 0.6667, 0.8333, 0.2183], ["Si", 0.5, 1.0, 0.2183], ["Si", 0.6667, 0.3333, 0.2183], ["Si", 0.8333, 0.6667, 0.2183], ["Si", 0.8333, 0.1667, 0.2183], ["C", 0.1667, 0.6667, 0.2319], ["C", 0.3333, 0.0, 0.2319], ["C", 0.1667, 0.1667, 0.2319], ["C", 0.3333, 0.5, 0.2319], ["C", 0.5, 0.8333, 0.2319], ["C", 0.5, 0.3333, 0.2319], ["C", 0.6667, 0.6667, 0.2319], ["C", 0.8333, 0.0, 0.2319], ["C", 0.6667, 0.1667, 0.2319], ["C", 0.8333, 0.5, 0.2319], ["C", 0.0, 0.8333, 0.2319], ["C", 0.0, 0.3333, 0.2319], ["H", 0.1667, 0.6667, 0.2551], ["H", 0.3333, 0.0, 0.2551], ["H", 0.1667, 0.1667, 0.2551], ["H", 0.3333, 0.5, 0.2551], ["H", 0.5, 0.8333, 0.2551], ["H", 0.5, 0.3333, 0.2551], ["H", 0.6667, 0.6667, 0.2551], ["H", 0.8333, 0.0, 0.2551], ["H", 0.6667, 0.1667, 0.2551], ["H", 0.8333, 0.5, 0.2551], ["H", 0.0, 0.8333, 0.2551], ["H", 0.0, 0.3333, 0.2551], ["O", 0.6476, 0.581, 0.9043], ["O", 0.6349, 0.6402, 0.6896], ["O", 0.3523, 0.8343, 0.6706], ["Ta", 0.1715, 0.2995, 0.7468], ["B", 0.622, 0.0781, 0.8961], ["Ta", 0.2839, 0.185, 0.924], ["O", 0.9169, 0.7257, 0.7814], ["O", 0.8508, 0.3779, 0.6995], ["B", 0.3772, 0.6315, 0.7803], ["O", 0.0138, 0.4851, 0.6281], ["O", 0.1756, 0.8927, 0.863], ["O", 0.1235, 0.2794, 0.8448], ["B", 0.7237, 0.0866, 0.6896], ["B", 0.941, 0.1858, 0.7969], ["O", 0.4951, 0.245, 0.7744], ["O", 0.3323, 0.6654, 0.9678], ["O", 0.4696, 0.965, 0.6286], ["Ta", 0.0465, 0.5263, 0.7031], ["O", 0.3598, 0.5785, 0.8072], ["O", 0.3324, 0.1759, 0.9627], ["O", 0.5591, 0.016, 0.7767], ["O", 0.5443, 0.9495, 0.9095], ["O", 0.7373, 0.3144, 0.7452], ["O", 0.2828, 0.0249, 0.9063], ["B", 0.0997, 0.4415, 0.6425], ["O", 0.1022, 0.3841, 0.7219], ["O", 0.0333, 0.3558, 0.9247], ["B", 0.9657, 0.9831, 0.9363], ["B", 0.7605, 0.0062, 0.6438], ["B", 0.1082, 0.9951, 0.745], ["O", 0.7711, 0.0118, 0.6736], ["O", 0.0048, 0.9833, 0.6295], ["O", 0.8127, 0.6643, 0.724], ["Ta", 0.4398, 0.8048, 0.9378], ["O", 0.1645, 0.3349, 0.9649], ["O", 0.6365, 0.8201, 0.9645], ["B", 0.1137, 0.9354, 0.8424], ["Ta", 0.8261, 0.5648, 0.7568], ["B", 0.3285, 0.6246, 0.729], ["O", 0.151, 0.9076, 0.7331], ["O", 0.9053, 0.5145, 0.9178], ["O", 0.9933, 0.9943, 0.9654], ["B", 0.0499, 0.136, 0.837], ["O", 0.8943, 0.6222, 0.849], ["B", 0.171, 0.9096, 0.892], ["O", 0.7178, 0.1992, 0.9109], ["O", 0.089, 0.0462, 0.8497], ["O", 0.8022, 0.4428, 0.7948], ["O", 0.8289, 0.6732, 0.9636], ["O", 0.8405, 0.8728, 0.9253], ["O", 0.6021, 0.1973, 0.8241], ["O", 0.5042, 0.5018, 0.6283], ["O", 0.9857, 0.558, 0.7422], ["Ta", 0.0137, 0.8411, 0.6535], ["O", 0.265, 0.3711, 0.9193], ["O", 0.5931, 0.8972, 0.8168], ["O", 0.4122, 0.4308, 0.6814], ["B", 0.521, 0.1319, 0.6918], ["O", 0.8786, 0.8129, 0.6829], ["O", 0.802, 0.3179, 0.8553], ["O", 0.0559, 0.81, 0.9081], ["O", 0.7726, 0.1415, 0.7172], ["Ta", 0.6834, 0.6874, 0.9385], ["Ta", 0.6532, 0.2175, 0.7844], ["O", 0.8296, 0.2056, 0.7921], ["B", 0.0223, 0.8594, 0.7904], ["Ta", 0.907, 0.4861, 0.8316], ["Ta", 0.0661, 0.6796, 0.9345], ["B", 0.7733, 0.707, 0.6995], ["O", 0.3364, 0.1927, 0.6297], ["O", 0.4386, 0.3176, 0.901], ["O", 0.6012, 0.0839, 0.8671], ["O", 0.1423, 0.8144, 0.9662], ["O", 0.3446, 0.7018, 0.6286], ["O", 0.1123, 0.1144, 0.7315], ["Ta", 0.4455, 0.5021, 0.8918], ["Ta", 0.2528, 0.4789, 0.8419], ["O", 0.6165, 0.4896, 0.7601], ["O", 0.824, 0.1371, 0.6291], ["O", 0.4798, 0.9634, 0.9647], ["O", 0.1555, 0.3633, 0.6291], ["O", 0.4749, 0.7714, 0.7731], ["O", 0.4282, 0.619, 0.7125], ["B", 0.493, 0.3615, 0.7625], ["O", 0.1868, 0.9694, 0.6761], ["O", 0.0625, 0.9782, 0.7734], ["O", 0.2927, 0.5569, 0.8784], ["O", 0.4977, 0.6765, 0.9205], ["O", 0.0575, 0.6933, 0.6852], ["O", 0.3639, 0.3474, 0.7533], ["O", 0.07, 0.2647, 0.7815], ["O", 0.5363, 0.5273, 0.9638], ["B", 0.6692, 0.201, 0.8494], ["O", 0.8604, 0.6853, 0.6299], ["O", 0.1524, 0.8251, 0.6276], ["O", 0.7019, 0.3393, 0.9635], ["O", 0.1235, 0.4749, 0.6707], ["O", 0.6889, 0.8744, 0.6296], ["B", 0.7859, 0.2763, 0.7212], ["O", 0.5062, 0.2469, 0.6846], ["Ta", 0.4784, 0.3419, 0.6524], ["B", 0.5852, 0.8167, 0.8387], ["B", 0.3856, 0.8328, 0.6426], ["O", 0.1026, 0.5248, 0.8315], ["O", 0.0882, 0.8718, 0.8161], ["B", 0.1489, 0.3587, 0.9362], ["O", 0.8435, 0.1898, 0.965], ["O", 0.6224, 0.1131, 0.6777], ["O", 0.2483, 0.7231, 0.9208], ["O", 0.5793, 0.7451, 0.86], ["O", 0.4322, 0.0363, 0.7124], ["O", 0.938, 0.0912, 0.8178], ["O", 0.2955, 0.5524, 0.7568], ["B", 0.4897, 0.5605, 0.6948], ["B", 0.5425, 0.8947, 0.7888], ["O", 0.25, 0.6882, 0.7205], ["Ta", 0.2509, 0.8745, 0.7007], ["Ta", 0.8454, 0.3323, 0.9376], ["O", 0.0763, 0.0881, 0.9195], ["O", 0.4197, 0.4494, 0.8528], ["O", 0.0047, 0.5148, 0.966], ["O", 0.6377, 0.3436, 0.6308]]}, "structure_after_r2scan": {"lattice_angstrom": [[9.228, 5.328, 0.0], [-9.228, 5.328, 0.0], [0.0, 0.0, 46.141]], "sites_fractional": [["Si", 0.0016, 0.4968, 0.5933], ["Si", 0.1633, 0.8303, 0.5927], ["Si", 0.0009, 0.9988, 0.5932], ["Si", 0.1641, 0.3369, 0.5935], ["Si", 0.3367, 0.672, 0.5929], ["Si", 0.3332, 0.1692, 0.5934], ["Si", 0.5004, 0.5015, 0.5936], ["Si", 0.6706, 0.8389, 0.5937], ["Si", 0.4951, 0.9944, 0.5937], ["Si", 0.663, 0.3347, 0.5953], ["Si", 0.837, 0.6683, 0.5946], ["Si", 0.8313, 0.1617, 0.5936], ["C", 0.1667, 0.6658, 0.5797], ["C", 0.3314, 0.0006, 0.5806], ["C", 0.1662, 0.169, 0.5812], ["C", 0.3336, 0.5024, 0.5806], ["C", 0.5034, 0.8347, 0.5792], ["C", 0.4993, 0.3342, 0.5796], ["C", 0.6688, 0.6692, 0.5816], ["C", 0.8363, 0.0002, 0.5793], ["C", 0.6639, 0.166, 0.5822], ["C", 0.8335, 0.4991, 0.5817], ["C", 0.9996, 0.8335, 0.5792], ["C", 0.9958, 0.3293, 0.5795], ["Si", 0.1665, 0.6663, 0.5392], ["Si", 0.333, 0.0003, 0.5394], ["Si", 0.1664, 0.1671, 0.5396], ["Si", 0.3334, 0.5006, 0.5395], ["Si", 0.5009, 0.8335, 0.539], ["Si", 0.4999, 0.3333, 0.5392], ["Si", 0.6672, 0.6674, 0.5399], ["Si", 0.8341, 0.9999, 0.539], ["Si", 0.666, 0.1667, 0.5401], ["Si", 0.8332, 0.4997, 0.54], ["Si", 0.9995, 0.8331, 0.539], ["Si", 0.9988, 0.3321, 0.5391], ["C", 0.1667, 0.5, 0.5258], ["C", 0.3333, 0.8333, 0.5258], ["C", 0.1667, 1.0, 0.5258], ["C", 0.3333, 0.3333, 0.5258], ["C", 0.5, 0.6667, 0.5258], ["C", 0.5, 0.1667, 0.5258], ["C", 0.6667, 0.5, 0.5258], ["C", 0.8333, 0.8333, 0.5258], ["C", 0.6667, 1.0, 0.5258], ["C", 0.8333, 0.3333, 0.5258], ["C", 0.0, 0.6667, 0.5258], ["C", 0.0, 0.1667, 0.5258], ["Si", 0.1667, 0.5, 0.4848], ["Si", 0.3333, 0.8333, 0.4848], ["Si", 0.1667, 1.0, 0.4848], ["Si", 0.3333, 0.3333, 0.4848], ["Si", 0.5, 0.6667, 0.4848], ["Si", 0.5, 0.1667, 0.4848], ["Si", 0.6667, 0.5, 0.4848], ["Si", 0.8333, 0.8333, 0.4848], ["Si", 0.6667, 1.0, 0.4848], ["Si", 0.8333, 0.3333, 0.4848], ["Si", 0.0, 0.6667, 0.4848], ["Si", 0.0, 0.1667, 0.4848], ["C", 0.1667, 0.6667, 0.4711], ["C", 0.3333, 0.0, 0.4711], ["C", 0.1667, 0.1667, 0.4711], ["C", 0.3333, 0.5, 0.4711], ["C", 0.5, 0.8333, 0.4711], ["C", 0.5, 0.3333, 0.4711], ["C", 0.6667, 0.6667, 0.4711], ["C", 0.8333, 0.0, 0.4711], ["C", 0.6667, 0.1667, 0.4711], ["C", 0.8333, 0.5, 0.4711], ["C", 0.0, 0.8333, 0.4711], ["C", 0.0, 0.3333, 0.4711], ["Si", 0.1667, 0.6667, 0.4302], ["Si", 0.3333, 0.0, 0.4302], ["Si", 0.1667, 0.1667, 0.4302], ["Si", 0.3333, 0.5, 0.4302], ["Si", 0.5, 0.8333, 0.4302], ["Si", 0.5, 0.3333, 0.4302], ["Si", 0.6667, 0.6667, 0.4302], ["Si", 0.8333, 0.0, 0.4302], ["Si", 0.6667, 0.1667, 0.4302], ["Si", 0.8333, 0.5, 0.4302], ["Si", 0.0, 0.8333, 0.4302], ["Si", 0.0, 0.3333, 0.4302], ["C", 1.0, 0.5, 0.4167], ["C", 0.1667, 0.8333, 0.4167], ["C", 0.0, 0.0, 0.4167], ["C", 0.1667, 0.3333, 0.4167], ["C", 0.3333, 0.6667, 0.4167], ["C", 0.3333, 0.1667, 0.4167], ["C", 0.5, 0.5, 0.4167], ["C", 0.6667, 0.8333, 0.4167], ["C", 0.5, 1.0, 0.4167], ["C", 0.6667, 0.3333, 0.4167], ["C", 0.8333, 0.6667, 0.4167], ["C", 0.8333, 0.1667, 0.4167], ["Si", 1.0, 0.5, 0.3756], ["Si", 0.1667, 0.8333, 0.3756], ["Si", 0.0, 0.0, 0.3756], ["Si", 0.1667, 0.3333, 0.3756], ["Si", 0.3333, 0.6667, 0.3756], ["Si", 0.3333, 0.1667, 0.3756], ["Si", 0.5, 0.5, 0.3756], ["Si", 0.6667, 0.8333, 0.3756], ["Si", 0.5, 1.0, 0.3756], ["Si", 0.6667, 0.3333, 0.3756], ["Si", 0.8333, 0.6667, 0.3756], ["Si", 0.8333, 0.1667, 0.3756], ["C", 0.1667, 0.6667, 0.362], ["C", 0.3333, 0.0, 0.362], ["C", 0.1667, 0.1667, 0.362], ["C", 0.3333, 0.5, 0.362], ["C", 0.5, 0.8333, 0.362], ["C", 0.5, 0.3333, 0.362], ["C", 0.6667, 0.6667, 0.362], ["C", 0.8333, 0.0, 0.362], ["C", 0.6667, 0.1667, 0.362], ["C", 0.8333, 0.5, 0.362], ["C", 0.0, 0.8333, 0.362], ["C", 0.0, 0.3333, 0.362], ["H", 0.1667, 0.6667, 0.3388], ["H", 0.3333, 0.0, 0.3388], ["H", 0.1667, 0.1667, 0.3388], ["H", 0.3333, 0.5, 0.3388], ["H", 0.5, 0.8333, 0.3388], ["H", 0.5, 0.3333, 0.3388], ["H", 0.6667, 0.6667, 0.3388], ["H", 0.8333, 0.0, 0.3388], ["H", 0.6667, 0.1667, 0.3388], ["H", 0.8333, 0.5, 0.3388], ["H", 0.0, 0.8333, 0.3388], ["H", 0.0, 0.3333, 0.3388], ["Si", 0.0023, 0.5025, 0.0017], ["Si", 0.163, 0.8298, 0.001], ["Si", 0.9972, 0.9972, 0.0003], ["Si", 0.1658, 0.3331, 0.0002], ["Si", 0.332, 0.6634, 0.0027], ["Si", 0.3333, 0.1668, 0.9994], ["Si", 0.5055, 0.5028, 0.999], ["Si", 0.6606, 0.831, 0.0004], ["Si", 0.4964, 0.9933, 0.9998], ["Si", 0.672, 0.333, 0.9987], ["Si", 0.8326, 0.6666, 0.0003], ["Si", 0.8343, 0.1683, 0.0001], ["C", 0.1669, 0.6668, 0.0151], ["C", 0.3318, 0.9994, 0.0126], ["C", 0.1658, 0.1655, 0.0129], ["C", 0.3349, 0.4967, 0.0136], ["C", 0.4983, 0.8315, 0.0151], ["C", 0.5026, 0.333, 0.0118], ["C", 0.6678, 0.6684, 0.014], ["C", 0.8309, 0.999, 0.0128], ["C", 0.6642, 0.1634, 0.0129], ["C", 0.8336, 0.5006, 0.0138], ["C", 0.9985, 0.8325, 0.014], ["C", 0.0009, 0.3343, 0.0141], ["Si", 0.1665, 0.6667, 0.0553], ["Si", 0.3331, 0.0, 0.0542], ["Si", 0.1666, 0.1665, 0.0542], ["Si", 0.3339, 0.499, 0.0545], ["Si", 0.5002, 0.8333, 0.0552], ["Si", 0.5007, 0.3333, 0.0538], ["Si", 0.6669, 0.6671, 0.0546], ["Si", 0.8325, 0.9996, 0.0542], ["Si", 0.6659, 0.1659, 0.0541], ["Si", 0.833, 0.5001, 0.0545], ["Si", 0.9994, 0.8329, 0.0547], ["Si", 0.0002, 0.3335, 0.0547], ["C", 0.1667, 0.5, 0.0681], ["C", 0.3333, 0.8333, 0.0681], ["C", 0.1667, 1.0, 0.0681], ["C", 0.3333, 0.3333, 0.0681], ["C", 0.5, 0.6667, 0.0681], ["C", 0.5, 0.1667, 0.0681], ["C", 0.6667, 0.5, 0.0681], ["C", 0.8333, 0.8333, 0.0681], ["C", 0.6667, 1.0, 0.0681], ["C", 0.8333, 0.3333, 0.0681], ["C", 0.0, 0.6667, 0.0681], ["C", 0.0, 0.1667, 0.0681], ["Si", 0.1667, 0.5, 0.1091], ["Si", 0.3333, 0.8333, 0.1091], ["Si", 0.1667, 1.0, 0.1091], ["Si", 0.3333, 0.3333, 0.1091], ["Si", 0.5, 0.6667, 0.1091], ["Si", 0.5, 0.1667, 0.1091], ["Si", 0.6667, 0.5, 0.1091], ["Si", 0.8333, 0.8333, 0.1091], ["Si", 0.6667, 1.0, 0.1091], ["Si", 0.8333, 0.3333, 0.1091], ["Si", 0.0, 0.6667, 0.1091], ["Si", 0.0, 0.1667, 0.1091], ["C", 0.1667, 0.6667, 0.1228], ["C", 0.3333, 0.0, 0.1228], ["C", 0.1667, 0.1667, 0.1228], ["C", 0.3333, 0.5, 0.1228], ["C", 0.5, 0.8333, 0.1228], ["C", 0.5, 0.3333, 0.1228], ["C", 0.6667, 0.6667, 0.1228], ["C", 0.8333, 0.0, 0.1228], ["C", 0.6667, 0.1667, 0.1228], ["C", 0.8333, 0.5, 0.1228], ["C", 0.0, 0.8333, 0.1228], ["C", 0.0, 0.3333, 0.1228], ["Si", 0.1667, 0.6667, 0.1637], ["Si", 0.3333, 0.0, 0.1637], ["Si", 0.1667, 0.1667, 0.1637], ["Si", 0.3333, 0.5, 0.1637], ["Si", 0.5, 0.8333, 0.1637], ["Si", 0.5, 0.3333, 0.1637], ["Si", 0.6667, 0.6667, 0.1637], ["Si", 0.8333, 0.0, 0.1637], ["Si", 0.6667, 0.1667, 0.1637], ["Si", 0.8333, 0.5, 0.1637], ["Si", 0.0, 0.8333, 0.1637], ["Si", 0.0, 0.3333, 0.1637], ["C", 1.0, 0.5, 0.1772], ["C", 0.1667, 0.8333, 0.1772], ["C", 0.0, 0.0, 0.1772], ["C", 0.1667, 0.3333, 0.1772], ["C", 0.3333, 0.6667, 0.1772], ["C", 0.3333, 0.1667, 0.1772], ["C", 0.5, 0.5, 0.1772], ["C", 0.6667, 0.8333, 0.1772], ["C", 0.5, 1.0, 0.1772], ["C", 0.6667, 0.3333, 0.1772], ["C", 0.8333, 0.6667, 0.1772], ["C", 0.8333, 0.1667, 0.1772], ["Si", 1.0, 0.5, 0.2183], ["Si", 0.1667, 0.8333, 0.2183], ["Si", 0.0, 0.0, 0.2183], ["Si", 0.1667, 0.3333, 0.2183], ["Si", 0.3333, 0.6667, 0.2183], ["Si", 0.3333, 0.1667, 0.2183], ["Si", 0.5, 0.5, 0.2183], ["Si", 0.6667, 0.8333, 0.2183], ["Si", 0.5, 1.0, 0.2183], ["Si", 0.6667, 0.3333, 0.2183], ["Si", 0.8333, 0.6667, 0.2183], ["Si", 0.8333, 0.1667, 0.2183], ["C", 0.1667, 0.6667, 0.2319], ["C", 0.3333, 0.0, 0.2319], ["C", 0.1667, 0.1667, 0.2319], ["C", 0.3333, 0.5, 0.2319], ["C", 0.5, 0.8333, 0.2319], ["C", 0.5, 0.3333, 0.2319], ["C", 0.6667, 0.6667, 0.2319], ["C", 0.8333, 0.0, 0.2319], ["C", 0.6667, 0.1667, 0.2319], ["C", 0.8333, 0.5, 0.2319], ["C", 0.0, 0.8333, 0.2319], ["C", 0.0, 0.3333, 0.2319], ["H", 0.1667, 0.6667, 0.2551], ["H", 0.3333, 0.0, 0.2551], ["H", 0.1667, 0.1667, 0.2551], ["H", 0.3333, 0.5, 0.2551], ["H", 0.5, 0.8333, 0.2551], ["H", 0.5, 0.3333, 0.2551], ["H", 0.6667, 0.6667, 0.2551], ["H", 0.8333, 0.0, 0.2551], ["H", 0.6667, 0.1667, 0.2551], ["H", 0.8333, 0.5, 0.2551], ["H", 0.0, 0.8333, 0.2551], ["H", 0.0, 0.3333, 0.2551], ["O", 0.6498, 0.5729, 0.9051], ["O", 0.6461, 0.5978, 0.6914], ["O", 0.3565, 0.8262, 0.6704], ["Ta", 0.1786, 0.2768, 0.7479], ["B", 0.6232, 0.0734, 0.8976], ["Ta", 0.2855, 0.1793, 0.9247], ["O", 0.9276, 0.6997, 0.784], ["O", 0.8631, 0.3612, 0.7018], ["B", 0.3783, 0.6046, 0.7823], ["O", 0.0184, 0.4835, 0.6283], ["O", 0.1922, 0.8779, 0.8638], ["O", 0.1128, 0.2435, 0.8478], ["B", 0.7304, 0.0741, 0.6901], ["B", 0.9475, 0.1656, 0.7984], ["O", 0.5017, 0.2185, 0.7734], ["O", 0.3299, 0.6612, 0.9678], ["O", 0.4697, 0.9605, 0.6285], ["Ta", 0.0606, 0.5086, 0.7051], ["O", 0.3476, 0.5491, 0.809], ["O", 0.3334, 0.1702, 0.9633], ["O", 0.5739, 0.9901, 0.7799], ["O", 0.5587, 0.9428, 0.9104], ["O", 0.7487, 0.2945, 0.7472], ["O", 0.2882, 0.0213, 0.9065], ["B", 0.0998, 0.4331, 0.6422], ["O", 0.1175, 0.3639, 0.722], ["O", 0.0353, 0.3525, 0.9247], ["B", 0.9664, 0.9778, 0.9362], ["B", 0.7629, 0.0023, 0.6432], ["B", 0.1118, 0.9726, 0.7465], ["O", 0.7792, 0.0045, 0.6729], ["O", 0.0036, 0.9856, 0.6295], ["O", 0.8323, 0.649, 0.7257], ["Ta", 0.4472, 0.8014, 0.9389], ["O", 0.166, 0.3306, 0.9649], ["O", 0.6333, 0.8144, 0.9644], ["B", 0.1242, 0.9107, 0.8429], ["Ta", 0.8363, 0.5417, 0.7582], ["B", 0.3454, 0.607, 0.7303], ["O", 0.1603, 0.8896, 0.7348], ["O", 0.9108, 0.5128, 0.9176], ["O", 0.9929, 0.9896, 0.9654], ["B", 0.0453, 0.1026, 0.8384], ["O", 0.904, 0.626, 0.8473], ["B", 0.1809, 0.9022, 0.8925], ["O", 0.7204, 0.1956, 0.9116], ["O", 0.0808, 0.0086, 0.8502], ["O", 0.7968, 0.419, 0.7965], ["O", 0.8274, 0.6698, 0.9643], ["O", 0.8405, 0.8676, 0.9254], ["O", 0.5942, 0.1763, 0.8243], ["O", 0.5001, 0.4926, 0.6288], ["O", 0.997, 0.5349, 0.745], ["Ta", 0.012, 0.8433, 0.6523], ["O", 0.2658, 0.364, 0.9192], ["O", 0.5897, 0.8651, 0.8212], ["O", 0.4109, 0.4161, 0.6824], ["B", 0.5238, 0.1191, 0.692], ["O", 0.881, 0.7931, 0.6839], ["O", 0.7767, 0.3183, 0.8579], ["O", 0.0622, 0.8053, 0.9081], ["O", 0.7784, 0.122, 0.7181], ["Ta", 0.6841, 0.6807, 0.939], ["Ta", 0.6584, 0.1932, 0.7859], ["O", 0.8391, 0.1925, 0.7951], ["B", 0.0341, 0.8358, 0.7916], ["Ta", 0.9004, 0.4744, 0.8334], ["Ta", 0.0755, 0.6758, 0.9343], ["B", 0.7853, 0.6816, 0.7009], ["O", 0.3369, 0.1849, 0.6296], ["O", 0.4443, 0.3135, 0.9027], ["O", 0.5878, 0.0772, 0.8692], ["O", 0.145, 0.8102, 0.9658], ["O", 0.346, 0.697, 0.6282], ["O", 0.113, 0.0906, 0.7329], ["Ta", 0.4474, 0.494, 0.8919], ["Ta", 0.2383, 0.4453, 0.8434], ["O", 0.624, 0.4633, 0.7585], ["O", 0.8239, 0.1338, 0.6289], ["O", 0.4808, 0.9607, 0.9648], ["O", 0.155, 0.3557, 0.6286], ["O", 0.4837, 0.7441, 0.7763], ["O", 0.4542, 0.6084, 0.7153], ["B", 0.5009, 0.3356, 0.7617], ["O", 0.183, 0.9523, 0.6772], ["O", 0.0611, 0.951, 0.7744], ["O", 0.286, 0.5387, 0.8781], ["O", 0.4961, 0.6658, 0.9209], ["O", 0.0674, 0.6745, 0.6892], ["O", 0.3696, 0.3212, 0.754], ["O", 0.0755, 0.2435, 0.7825], ["O", 0.536, 0.5229, 0.9641], ["B", 0.6532, 0.1926, 0.8513], ["O", 0.8602, 0.6845, 0.6298], ["O", 0.1497, 0.8228, 0.6279], ["O", 0.7036, 0.3385, 0.9636], ["O", 0.1233, 0.46, 0.6707], ["O", 0.6883, 0.8707, 0.6291], ["B", 0.796, 0.2578, 0.7228], ["O", 0.5063, 0.2313, 0.6836], ["Ta", 0.4799, 0.3327, 0.6523], ["B", 0.578, 0.7793, 0.8422], ["B", 0.3895, 0.8275, 0.6423], ["O", 0.0862, 0.4901, 0.8332], ["O", 0.1138, 0.8562, 0.8158], ["B", 0.15, 0.3532, 0.9362], ["O", 0.8454, 0.1879, 0.9651], ["O", 0.6296, 0.1031, 0.679], ["O", 0.258, 0.7233, 0.92], ["O", 0.5718, 0.7039, 0.8628], ["O", 0.4335, 0.0234, 0.7123], ["O", 0.9404, 0.0635, 0.8176], ["O", 0.3059, 0.5301, 0.7577], ["B", 0.501, 0.5395, 0.6967], ["B", 0.5485, 0.8662, 0.7923], ["O", 0.266, 0.668, 0.7212], ["Ta", 0.2516, 0.8579, 0.7008], ["Ta", 0.8471, 0.3313, 0.9383], ["O", 0.0776, 0.0823, 0.9195], ["O", 0.4063, 0.4203, 0.8539], ["O", 0.0069, 0.5116, 0.966], ["O", 0.6405, 0.3402, 0.6306]]}, "definitions": "The barrier for holes is the channel's valence edge less the insulator's, and that for electrons is the insulator's conduction edge less the channel's. By our own rule, the glass's valence edge passes over one filled level for every 20 anions, which in oxides usually puts it 0.2 to 0.7 eV under the highest, and with nitrogen can put it further. Its conduction edge passes over up to as many empty levels that are spread over fewer than ten atoms.", "notes_on_the_results": {"known_limit": "Against 12 measured cases on GaN and SiC, ten of this method's conduction edges were within about 0.8 eV, as often high as low. MgO's was about 3 eV too low, and that of an oxide of Al and Ti 1.5 eV too high. So a change in the barrier for electrons between insulators was no better than predicting none. "}, "run_times": ["r²SCAN and HSE06 on the channel's crystal (8 atoms): 8 s on 16 vCPUs (Intel Xeon).", "melt, quench and vibrations of the glass with PET-MAD, 6 runs (116 atoms): 1,143 to 2,749 s each on 4 vCPUs (AMD EPYC, Intel Xeon).", "r²SCAN relaxation of the glass in the DFT code, 6 runs (116 atoms): 215 to 746 s each on 16 vCPUs (AMD EPYC, Intel Xeon).", "levels of the glass in the DFT code, once with HSE06 and twice with dielectric-dependent PBE0, 6 runs (116 atoms): 225 to 488 s each on 16 vCPUs (AMD EPYC, Intel Xeon).", "melt and quench of the insulator on the channel with PET-MAD, 10 runs (290 atoms): 1,222 to 2,003 s each on 16 vCPUs (AMD EPYC).", "r²SCAN relaxation of the stack in the DFT code, 10 runs (386 atoms): 206 to 440 s each on 16 vCPUs (AMD EPYC, Intel Xeon)."]}